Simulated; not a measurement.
{"formula": "Pd2ZrAl", "space_group": "P6_3/mmc", "property": "Bader charges", "method": {"name": "r²SCAN, with Bader's analysis of the density", "program": "our DFT code", "known_error": "In our tests on over 100 crystals, our DFT code's and VASP's mean charges of an element differed by 0.01 e in the median, and by about 0.3 e at most, in perchlorates, where our DFT code's match a calculation with all the electrons."}, "notes": ["A Bader charge is not an oxidation state: in a salt it's usually smaller, and in an alloy it also counts how the atoms share the space.", "Our own script averages the atoms' charges, and gives any maximum of the density on a bond between two like atoms of a non-metal or metalloid to those atoms.", "Electrons between the atoms, as in an electride, count as an atom's unless the density has a maximum there."], "structure": {"cell": {"a": 4.284, "c": 8.593}, "sites": [["Pd", "4f", "1/3", "2/3", 0.5853], ["Zr", "2c", "1/3", "2/3", 0.25], ["Al", "2a", 0, 0, 0]], "relaxed_in": "r²SCAN", "starting_structure": "a calculated one from the Open Quantum Materials Database"}, "values": {"mean_charges_e": {"Pd": -1.69, "Zr": 1.77, "Al": 1.61}, "mean_basin_volumes_Å3": {"Pd": 22.8, "Zr": 14.1, "Al": 8.6}}, "ground_state": {"method": "r²SCAN", "program": "our DFT code", "energy_above_hull_meV_per_atom": 0, "magnetic_order": "none"}, "run_times": {"this_property": ["Our DFT code, r²SCAN single point with Bader charges (8 atoms, 864 k-points): 24 s on 4 vCPUs (AMD EPYC)."]}}